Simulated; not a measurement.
{"material": "Cmcm TiSi₂(021) on R-3m Bi(0001)", "family": "joints between two conductors", "design": {"substrate": "Bi", "film": "TiSi2 Cmcm", "fit": 1}, "method": "One abrupt interface between two stoichiometric slabs in vacuum, at 0 K, with the film strained to the substrate. Indices are on the axes of each space group's standard setting. Each crystal was relaxed beforehand in r²SCAN+rVV10 in VASP. The learned potential PET-MAD ranked its faces and endings, and with D3 chose the arrangement, and but for magnetic metals and some other magnets set the film's thinning and inner displacements and each slab's far face, which DFT holds as they are. r²SCAN+rVV10 in our DFT code (PAW, 480 eV, dipole correction) relaxed up to 6 Å on each side of the interface, and the same atoms of each slab alone, for up to three pairs of endings. The values are those of the pair with the highest work of separation less the cost of its two cuts, which is the potential's less what the bare slabs gain in DFT.", "check_against_measurements": {"summary": "The works were compared with published values for 30 pairs. The 6 pairs of solid elements, whose values rest on estimated surface energies, were 0.27 J/m² off (root mean square), but the 24 of a metal on a carbide, nitride or boride, mostly measured as liquid drops and then raised by 28% (the median by which the solid metals' calculated surface energies exceed their liquids' measured surface tensions), were 1.3 J/m² too high on average, and their differences hardly beat predicting none (1.15 against 1.26 J/m²). The work functions of 41 faces, nearly all of elements, were 0.31 eV off, and 0.11 eV too low on average. Works between other compounds, and the distance, are unchecked. About a fifth of the library was added after this comparison: most of its magnets, ordered alloys and semimetals, every crystal of over 24 atoms, and those with Pr, Nd or a noble gas.", "properties": {"work of separation": {"bar": "missed, with an error in a change of 1.18 J/m², against a bar of 0.45 and 1.44 for predicting no change", "least_change_taken_as_resolved": "1.45 J/m²"}, "contact potential": {"bar": "missed, with an error in a change of 0.41 eV, against a bar of 0.30 and 0.82 for predicting no change", "least_change_taken_as_resolved": "0.45 eV"}}}, "warnings": ["Nothing tests how far the two crystals would react in time, or whether this interface could be grown. Other faces, endings or oxygen contents can give very different values."], "caution": "Some of these results are doubtful; see the notes after them.", "substrate": {"formula": "Bi", "space_group": "R-3m", "lattice_lengths_A": [4.524, 4.524, 12.052], "face": "(0001)", "cells_in_the_ending": 1, "outer_planes_before_relaxing": "Bi, Bi at 1.6 Å", "bare_work_function_eV": 4.13}, "film": {"formula": "TiSi2", "space_group": "Cmcm", "lattice_lengths_A": [3.522, 13.501, 3.563], "face": "(021)", "cells_in_the_ending": 1, "outer_planes_before_relaxing": "Si, Si at 0.4 Å, Ti₂ at 1.2 Å, Si at 1.9 Å", "on_the_relaxed_bare_face": "each element's outermost atom lies at a depth of 0.0 Å for Si and 1.0 Å for Ti", "note": "The lattice lengths are the unstrained crystal's, and the bare levels the strained film's.", "bare_work_function_eV": 4.99}, "fit": "5 cells of TiSi₂(021) on 8 of Bi(0001), with [51-2] along [41-50], in 141.8 Å² and 168 atoms; the film is strained by +2.7% and +2.6% in the plane and −1.1% along its normal", "values": {"work_of_separation_J_per_m2": 0.83, "shortest_distance_across_A": 2.86, "contact_potential_eV": 0.86}, "standard_errors": {}, "definitions": {"work_of_separation_J_per_m2": "The energy to part the interface into two relaxed slabs, with the film still strained.", "shortest_distance_across_A": "The shortest distance between an atom of the substrate and one of the film.", "contact_potential_eV": "The film's work function less the substrate's, on the bare faces that join."}, "search": ["the learned potential PET-MAD, with D3's dispersion, relaxed 32 placings, and has a work of separation of 0.95 J/m² for this one", "Bi ends, before relaxing and in one cell of its face, in Bi, Bi at 1.6 Å", "TiSi₂ ends, before relaxing and in one cell of its face, in Si, Si at 0.4 Å, Ti₂ at 1.2 Å, Si at 1.9 Å"], "other_endings": [], "bonding": "shortest distance across 2.86 Å (Si–Bi, the film's atom first); contacts within 1.17 times their covalent radii and 0.7 Å of both atoms' shortest: Si–Bi 6.3 per nm² at 2.86–3.03 Å, Ti–Bi 6.3 per nm² at 3.00–3.50 Å", "structure": {"cell_A": [[-2.262, 11.753, 0.0], [-11.309, -3.918, 0.0], [0.0, 0.0, 38.4]], "symbols": "Bi Bi Bi Bi Bi Bi Bi Bi Bi Bi Bi Bi Bi Bi Bi Bi Bi Bi Bi Bi Bi Bi Bi Bi Bi Bi Bi Bi Bi Bi Bi Bi Bi Bi Bi Bi Bi Bi Bi Bi Bi Bi Bi Bi Bi Bi Bi Bi Si Si Ti Ti Si Si Si Si Ti Ti Si Si Si Si Ti Ti Si Si Si Si Ti Ti Si Si Si Si Ti Ti Si Si Si Si Ti Ti Si Si Si Si Ti Ti Si Si Si Si Ti Ti Si Si Si Si Ti Ti Si Si Si Si Ti Ti Si Si Si Si Ti Ti Si Si Si Si Ti Ti Si Si Si Si Ti Ti Si Si Si Si Ti Ti Si Si Si Si Ti Ti Si Si Si Si Ti Ti Si Si Si Si Ti Ti Si Si Si Si Ti Ti Si Si Si Si Ti Ti Si Si Si Si Ti Ti Si Si", "substrate_atoms": 48, "positions_from_the_learned_potential_A": [[-9.05, 2.62, 7.62], [-6.79, 3.92, 9.22], [-6.79, 1.3, 11.77], [-9.07, 2.56, 13.42], [-4.67, -0.08, 15.76], [-6.89, 1.48, 17.34], [-11.32, 6.53, 7.62], [-9.05, 7.84, 9.22], [-9.05, 5.22, 11.77], [-11.33, 6.52, 13.39], [-6.76, 3.99, 15.56], [-8.93, 5.26, 17.37], [-4.53, 2.62, 7.62], [-2.27, 3.92, 9.22], [-2.26, 1.3, 11.77], [-4.51, 2.61, 13.41], [-2.28, 11.66, 15.62], [-2.35, 1.25, 17.35], [-6.79, 6.53, 7.62], [-4.53, 7.84, 9.22], [-4.53, 5.22, 11.77], [-6.8, 6.53, 13.35], [-2.28, 3.92, 15.65], [-4.58, 5.25, 17.24], [-6.79, -1.3, 7.62], [-4.53, 0.01, 9.22], [-6.79, 9.14, 11.77], [-6.79, -1.29, 13.39], [-4.57, 7.77, 15.56], [-6.75, 9.0, 17.38], [-11.32, -1.3, 7.62], [-9.05, 0.01, 9.22], [-9.05, -2.61, 11.77], [-11.3, -1.31, 13.38], [-9.37, 8.02, 16.04], [-9.46, -2.38, 17.74], [-2.27, 6.53, 7.62], [-11.32, 3.92, 9.22], [-11.31, 1.3, 11.77], [-2.26, 6.52, 13.41], [-8.99, 0.06, 15.62], [-11.32, 1.41, 17.35], [-4.53, 10.45, 7.62], [-0.01, 0.01, 9.22], [-2.26, 9.14, 11.77], [-4.5, 10.48, 13.42], [-11.32, 4.07, 15.75], [-2.46, 9.13, 17.34], [-3.56, 8.87, 30.78], [-4.45, -1.07, 30.39], [-3.06, 6.49, 29.73], [-5.94, 8.15, 29.53], [-8.24, 9.48, 28.92], [-3.4, 8.77, 28.48], [-5.37, 9.9, 27.71], [-2.22, 6.0, 27.3], [-4.49, 7.31, 26.64], [-7.44, 9.01, 26.38], [-2.0, 7.96, 25.77], [-4.78, 9.57, 25.4], [-4.49, -1.05, 24.58], [-3.64, 6.82, 24.2], [-5.9, 8.12, 23.57], [-6.59, -1.94, 23.32], [-3.44, 8.79, 22.68], [-6.18, 10.37, 22.28], [-2.26, 6.03, 21.49], [-5.06, 7.66, 21.02], [-7.37, 8.97, 20.45], [-2.54, 8.33, 20.28], [-4.8, 9.66, 19.6], [-5.58, -0.43, 19.22], [-10.8, -3.67, 30.78], [-2.64, 2.06, 30.39], [-12.56, 5.7, 29.73], [-1.87, -0.47, 29.53], [-4.17, 0.86, 28.92], [-12.9, 7.99, 28.48], [-1.3, 1.29, 27.71], [-11.72, 5.22, 27.3], [-2.68, 10.44, 26.64], [-3.37, 0.39, 26.38], [-11.5, 7.18, 25.77], [-0.71, 0.95, 25.4], [-2.68, 2.08, 24.58], [-13.13, 6.03, 24.22], [-1.83, -0.5, 23.58], [-4.78, 1.2, 23.32], [-12.93, 8.0, 22.71], [-2.11, 1.76, 22.28], [-11.77, 5.25, 21.52], [-3.24, 10.79, 21.08], [-3.3, 0.34, 20.49], [-12.05, 7.5, 20.3], [-0.69, 1.01, 19.68], [-3.94, 2.76, 19.2], [-5.37, 5.73, 30.78], [-8.52, 7.55, 30.39], [-4.87, 3.35, 29.73], [-7.75, 5.01, 29.53], [-10.05, 6.34, 28.92], [-5.21, 5.64, 28.48], [-7.18, 6.77, 27.71], [-4.03, 2.87, 27.3], [-6.3, 4.17, 26.64], [-9.25, 5.88, 26.38], [-3.81, 4.83, 25.77], [-6.59, 6.44, 25.4], [-8.56, 7.57, 24.58], [-5.44, 3.69, 24.21], [-7.71, 4.99, 23.57], [-10.65, 6.69, 23.32], [-5.24, 5.66, 22.66], [-7.99, 7.24, 22.26], [-4.08, 2.88, 21.5], [-6.88, 4.5, 21.02], [-9.17, 5.84, 20.45], [-4.37, 5.15, 20.24], [-6.65, 6.47, 19.56], [-9.6, 8.17, 19.14], [-8.99, -0.54, 30.78], [-12.14, 1.28, 30.39], [-8.49, -2.91, 29.73], [-11.37, -1.26, 29.53], [-2.36, 3.99, 28.92], [-8.83, -0.63, 28.48], [-10.8, 0.5, 27.71], [-9.91, 8.35, 27.3], [-9.92, -2.09, 26.64], [-1.56, 3.52, 26.38], [-7.43, -1.44, 25.77], [-10.21, 0.17, 25.4], [-12.18, 1.3, 24.58], [-9.05, -2.59, 24.23], [-11.33, -1.28, 23.6], [-2.97, 4.34, 23.31], [-8.85, -0.61, 22.71], [-11.61, 0.97, 22.28], [-9.95, 8.37, 21.48], [-10.46, -1.77, 21.17], [-1.48, 3.48, 20.5], [-7.98, -1.13, 20.29], [-10.26, 0.12, 19.68], [-2.09, 5.98, 19.19], [-7.18, 2.6, 30.78], [-10.33, 4.41, 30.39], [-6.68, 0.22, 29.73], [-9.56, 1.88, 29.53], [-11.86, 3.21, 28.92], [-7.02, 2.5, 28.48], [-8.99, 3.64, 27.71], [-5.84, -0.27, 27.3], [-8.11, 1.04, 26.64], [-11.06, 2.74, 26.38], [-5.62, 1.7, 25.77], [-8.4, 3.3, 25.4], [-10.37, 4.43, 24.58], [-7.24, 0.56, 24.22], [-9.52, 1.86, 23.58], [-12.47, 3.56, 23.32], [-7.05, 2.53, 22.68], [-9.79, 4.11, 22.28], [-5.9, -0.25, 21.52], [-8.68, 1.35, 21.08], [-10.98, 2.71, 20.5], [-6.2, 1.98, 20.28], [-8.49, 3.27, 19.61], [-11.45, 5.08, 19.23]], "relaxed_positions_A": [[-9.05, 2.62, 7.62], [-6.79, 3.92, 9.22], [-6.79, 1.3, 11.77], [-9.07, 2.6, 13.42], [-4.74, -0.19, 15.97], [-6.96, 1.52, 17.39], [-11.32, 6.53, 7.62], [-9.05, 7.84, 9.22], [-9.05, 5.22, 11.77], [-11.31, 6.53, 13.41], [-6.71, 3.98, 15.56], [-8.78, 5.29, 17.45], [-4.53, 2.62, 7.62], [-2.27, 3.92, 9.22], [-2.26, 1.3, 11.77], [-4.52, 2.6, 13.42], [-2.29, 11.66, 15.62], [-2.34, 1.21, 17.33], [-6.79, 6.53, 7.62], [-4.53, 7.84, 9.22], [-4.53, 5.22, 11.77], [-6.83, 6.55, 13.38], [-2.23, 3.88, 15.7], [-4.53, 5.22, 17.26], [-6.79, -1.3, 7.62], [-4.53, 0.01, 9.22], [-6.79, 9.14, 11.77], [-6.79, -1.31, 13.4], [-4.53, 7.73, 15.56], [-6.7, 8.85, 17.46], [-11.32, -1.3, 7.62], [-9.05, 0.01, 9.22], [-9.05, -2.61, 11.77], [-11.3, -1.31, 13.38], [-9.36, 8.02, 16.05], [-9.45, -2.38, 17.7], [-2.27, 6.53, 7.62], [-11.32, 3.92, 9.22], [-11.31, 1.3, 11.77], [-2.24, 6.53, 13.42], [-8.99, 0.07, 15.62], [-11.28, 1.4, 17.33], [-4.53, 10.45, 7.62], [-0.01, 0.01, 9.22], [-2.26, 9.14, 11.77], [-4.52, 10.47, 13.42], [-11.26, 4.17, 15.93], [-2.51, 9.17, 17.37], [-3.54, 8.86, 30.86], [-4.43, -1.08, 30.47], [-3.04, 6.48, 29.81], [-5.92, 8.14, 29.61], [-8.22, 9.47, 29.0], [-3.38, 8.76, 28.56], [-5.35, 9.89, 27.79], [-2.2, 5.99, 27.38], [-4.47, 7.3, 26.72], [-7.42, 9.0, 26.46], [-1.98, 7.95, 25.85], [-4.76, 9.56, 25.48], [-4.47, -1.06, 24.66], [-3.63, 6.81, 24.24], [-5.91, 8.13, 23.63], [-6.59, -1.93, 23.38], [-3.45, 8.79, 22.71], [-6.19, 10.37, 22.34], [-2.26, 6.03, 21.53], [-5.1, 7.68, 21.01], [-7.42, 9.0, 20.53], [-2.57, 8.32, 20.3], [-4.84, 9.69, 19.61], [-5.56, -0.44, 19.22], [-10.78, -3.68, 30.86], [-2.62, 2.05, 30.47], [-12.54, 5.69, 29.81], [-1.85, -0.48, 29.61], [-4.15, 0.85, 29.0], [-12.88, 7.98, 28.56], [-1.28, 1.28, 27.79], [-11.7, 5.21, 27.38], [-2.66, 10.43, 26.72], [-3.35, 0.38, 26.46], [-11.48, 7.17, 25.85], [-0.69, 0.94, 25.48], [-2.66, 2.07, 24.66], [-13.13, 6.02, 24.26], [-1.84, -0.49, 23.64], [-4.78, 1.2, 23.37], [-12.94, 8.0, 22.74], [-2.12, 1.76, 22.35], [-11.75, 5.24, 21.53], [-3.26, 10.81, 21.07], [-3.34, 0.37, 20.55], [-12.06, 7.51, 20.32], [-0.74, 1.05, 19.7], [-3.9, 2.74, 19.23], [-5.35, 5.72, 30.86], [-8.5, 7.54, 30.47], [-4.85, 3.34, 29.81], [-7.73, 5.0, 29.61], [-10.03, 6.33, 29.0], [-5.19, 5.62, 28.56], [-7.16, 6.76, 27.79], [-4.01, 2.85, 27.38], [-6.28, 4.16, 26.72], [-9.23, 5.86, 26.46], [-3.79, 4.82, 25.85], [-6.57, 6.43, 25.48], [-8.54, 7.56, 24.66], [-5.44, 3.68, 24.25], [-7.72, 5.0, 23.63], [-10.66, 6.69, 23.38], [-5.26, 5.66, 22.69], [-8.0, 7.25, 22.33], [-4.08, 2.88, 21.53], [-6.92, 4.51, 21.01], [-9.23, 5.86, 20.52], [-4.39, 5.16, 20.26], [-6.68, 6.48, 19.57], [-9.59, 8.17, 19.22], [-8.97, -0.55, 30.86], [-12.12, 1.27, 30.47], [-8.47, -2.92, 29.81], [-11.35, -1.27, 29.61], [-2.34, 3.98, 29.0], [-8.81, -0.64, 28.56], [-10.78, 0.49, 27.79], [-9.89, 8.34, 27.38], [-9.9, -2.11, 26.72], [-1.54, 3.51, 26.46], [-7.41, -1.45, 25.85], [-10.19, 0.16, 25.48], [-12.16, 1.29, 24.66], [-9.05, -2.59, 24.27], [-11.34, -1.27, 23.66], [-2.97, 4.34, 23.37], [-8.86, -0.6, 22.74], [-11.62, 0.98, 22.35], [-9.95, 8.37, 21.54], [-10.48, -1.77, 21.18], [-1.53, 3.51, 20.58], [-8.0, -1.13, 20.32], [-10.31, 0.14, 19.7], [-2.05, 5.95, 19.23], [-7.16, 2.59, 30.86], [-10.31, 4.4, 30.47], [-6.66, 0.21, 29.81], [-9.54, 1.87, 29.61], [-11.84, 3.2, 29.0], [-7.0, 2.49, 28.56], [-8.97, 3.63, 27.79], [-5.82, -0.28, 27.38], [-8.09, 1.03, 26.72], [-11.04, 2.73, 26.46], [-5.6, 1.68, 25.85], [-8.38, 3.29, 25.48], [-10.35, 4.42, 24.66], [-7.24, 0.55, 24.26], [-9.53, 1.86, 23.64], [-12.47, 3.56, 23.37], [-7.06, 2.53, 22.71], [-9.81, 4.12, 22.34], [-5.88, -0.26, 21.53], [-8.71, 1.36, 21.07], [-11.03, 2.73, 20.55], [-6.22, 2.0, 20.3], [-8.53, 3.28, 19.61], [-11.44, 5.07, 19.22]], "largest_force_eV_per_A": 0.024}, "notes_on_the_results": {"warnings": ["Bi has few states at its Fermi level, which its faces, strain or doping can therefore move, and it's calculated without spin–orbit coupling."]}, "run_times": ["structure search with the learned potential PET-MAD and D3 (168 atoms): 174 s on 16 vCPUs (Intel Xeon).", "r²SCAN+rVV10 relaxation of a slab in our DFT code, 3 runs (48 to 168 atoms): 84 to 500 s each on 16 vCPUs (Intel Xeon).", "r²SCAN+rVV10 single point of a slab in our DFT code (168 atoms): 201 s on 60 vCPUs (Intel Xeon).", "r²SCAN+rVV10 single point of a slab in our DFT code, 2 runs (48 to 120 atoms): 71 to 127 s each on 16 vCPUs (Intel Xeon)."]}